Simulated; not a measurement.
{"formula": "MgIn4Sn5", "space_group": "P4/mmm", "property": "relaxed structure and formation energy", "method": {"name": "r²SCAN", "program": "dft", "known_error": "On alloys and other crystals with few anions or none in our tests, it missed measured formation enthalpies by 0.05 eV per atom and volumes by 1.5% on average. Its competing phases and elements may have used any of our builds. Put on one zero, their energies agreed within 0.13 meV per atom in nine of ten, but about one magnetic run in fifty ended in another state."}, "notes": ["The values with spin–orbit coupling rest on a further run, with no atom moved. All the others leave it out.", "The hull is built from a list of measured and predicted phases of these elements, in the same method. Most of those were relaxed by a learned potential and then loosely by DFT, which in a few left the potential's cell as it was.", "The states at the Fermi level are averaged over about 0.1 eV.", "A label such as In1 counts that element's sites, in the structure's order.", "The formation energy is relative to hcp Mg, tetragonal In and grey Sn.", "Our list of phases has no other structure of this formula, so none was compared.", "r²SCAN puts grey tin, the reference for Sn, about 0.1 eV per atom too far below white tin, the metal (against the real difference in Mehl et al., arXiv:2010.07168). So a metal's formation energy can be about 0.1 eV too high for each Sn atom, as our fit to measured intermetallics also finds, with a wide scatter. That changes its energy above the hull only where elemental Sn is a competing phase."], "structure": {"cell": {"a": 4.048, "c": 16.014}, "sites": [["Mg", "1a", 0, 0, 0], ["In", "2g", 0, 0, 0.1949], ["In", "2g", 0, 0, 0.3974], ["Sn", "1d", 0.5, 0.5, 0.5], ["Sn", "2h", 0.5, 0.5, 0.0956], ["Sn", "2h", 0.5, 0.5, 0.2952]], "relaxed_in": "r²SCAN", "before_relaxation": {"source": "a calculated one from the Alexandria database", "space_group": "P4/mmm", "cell": {"a": 3.881, "c": 17.713}, "sites": [["Mg", "1a", 0, 0, 0], ["In", "2g", 0, 0, 0.1924], ["In", "2g", 0, 0, 0.3981], ["Sn", "1d", 0.5, 0.5, 0.5], ["Sn", "2h", 0.5, 0.5, 0.0913], ["Sn", "2h", 0.5, 0.5, 0.2953]]}}, "values": {"formation_energy_eV_per_atom": 0.096, "energy_above_hull_meV_per_atom": 135, "cohesive_energy_eV_per_atom": 2.66, "band_gap_eV": 0.0, "states_at_fermi_level_per_eV_per_atom": 0.48, "unenhanced_sommerfeld_coefficient_mJ_per_K2_per_mol_of_atoms": 1.13, "density_g_per_cm3": 6.81, "volume_Å3_per_atom": 26.25, "magnetic_order": "none", "formation_energy_with_spin_orbit_eV_per_atom": 0.098, "band_gap_with_spin_orbit_eV": 0.0, "states_at_fermi_level_with_spin_orbit_per_eV_per_atom": 0.47, "dimensions_of_bonding": 3, "is_polar": false, "nearest_neighbours_Å": {"Sn–Sn": 3.06, "Mg–In": 3.12, "In–In": 3.24}, "neighbours": {"Mg": "2 In at 3.12 Å and 8 Sn at 3.25 Å", "In1": "1 Mg at 3.12 Å, 1 In at 3.24 Å and 8 Sn (4 at 3.27 and 4 at 3.28 Å)", "In2": "2 In at 3.24 and 3.29 Å and 8 Sn at 3.30 Å", "Sn1": "2 Sn at 3.28 Å and 8 In at 3.30 Å", "Sn2": "2 Sn at 3.06 and 3.20 Å, 4 Mg at 3.25 Å and 4 In at 3.27 Å", "Sn3": "2 Sn at 3.20 and 3.28 Å and 8 In (4 at 3.28 and 4 at 3.30 Å)"}, "lowest_mixture_of_other_formulas": [{"formula": "Sn", "share_of_atoms": 0.45}, {"formula": "In", "share_of_atoms": 0.4}, {"formula": "Mg2Sn", "space_group": "Fm-3m", "share_of_atoms": 0.15, "formation_energy_eV_per_atom": -0.26, "structure_is_from": "the Materials Project"}], "energy_above_that_mixture_meV_per_atom": 135}, "notes_on_the_results": {"notes": ["DFT reaches this structure both by itself and after a learned potential has taken the relaxation's first steps. No distortion of lower symmetry was looked for, except any that an order of spins or orbitals brings, so the crystal may be unstable against one.", "No lower state came from starting with parallel or opposed spins."]}, "run_times": {"relaxation_and_ground_state": ["The learned potential PET-MAD, first guess at the structure, which DFT may not use (10 atoms): 13 s on 4 vCPUs (AMD EPYC).", "r²SCAN single point, 9 runs (10 atoms): from 8 s (144 k-points, light settings) to 20 s (144 k-points, spin-polarised, light settings) on 4 vCPUs (AMD EPYC), summing to 2.1 min.", "r²SCAN single point (20 atoms, 72 k-points, spin-polarised, light settings): 12 s on 16 vCPUs (AMD EPYC).", "r²SCAN relaxation, 4 runs (10 atoms): from 11 s (243 k-points, 6 steps) to 17 s (196 k-points, 10 steps) on 16 vCPUs (AMD EPYC), summing to 55 s.", "r²SCAN relaxation, 2 runs (10 atoms, 50 k-points): 10 s (3 steps) and 11 s (4 steps) on 4 vCPUs (AMD EPYC).", "r²SCAN single point with band energies (10 atoms, 196 k-points, bands at 103 k-points): 11 s on 16 vCPUs (AMD EPYC).", "r²SCAN single point with density of states (10 atoms, 98 k-points, 784-point k-mesh for the density of states): 23 s on 4 vCPUs (AMD EPYC).", "r²SCAN+SOC single point with density of states (10 atoms, 98 k-points, 784-point k-mesh for the density of states): 22 s on 16 vCPUs (AMD EPYC).", "Together these used 39 vCPU-minutes."]}}